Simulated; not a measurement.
{"material": "amorphous HfAl₂O₅", "defect": "B in place of Al", "method": "These results are calculated by density functional theory, in the hybrid HSE06 unless a key names another functional. The film is modelled by 6 periodic cells, with no surface, which were chosen from 8 for a low energy and a wide gap. First the learned potential PET-MAD-S 1.6 quenched them from the melt at about 70 K/ps, with springs to keep hot anions from pairing. r²SCAN then aged each by keeping whichever of over 100 local disturbances lowered it, and r²SCAN+rVV10 relaxed it to zero stress. Plain r²SCAN then relaxed its atoms once more. Each site is a random Al atom of a cell. The film only relaxes about the defect, and isn't melted or annealed with it, so an impurity that was there during growth may be bonded otherwise. Our plane-wave PAW DFT code relaxed each charge at fixed volume and spin, first in r²SCAN (500 eV) from distorted starts and from the neighbouring charges' structures, and then in HSE06 (450 eV) from the best of those, at the k-point (¼, ¼, ¼), with Γ too for the band edges. Spin–orbit coupling and zero-point motion are left out. Charged cells have Kumagai and Oba's correction, and vertical levels that of Gake et al., both in our own code, with the film's dielectric constants from perturbation theory in r²SCAN, at Γ in one to three of its cells.", "known_error": "In our tests, mostly on vacancies, H and main-group guests in oxides and nitrides, a site's thermodynamic level in HSE06 moved by 0.05 eV in VASP at the same structures (root mean square), by 0.2 in a cell four times as large, and by 0.2 with 60% more starts, which moved a mean of six sites by 0.1. Most hardly moved, and a few by 1 eV or more. Those starts moved HSE06's vertical levels by 0.4 eV, and formation energies in both HSE06 and r²SCAN by 0.2, apart from two sites in Si₃N₄. Where we compared them, HSE06's gaps of such cells lay from about 1.5 eV under measured ones (SiO₂ and AlN) to about 1 over (Nb₂O₅), so whether a level near an edge is in a real film's gap isn't settled.", "check_against_measurements": "In HSE06, eleven vertical levels in amorphous oxides were 0.9 eV from measured absorption, photoemission and detrapping energies (root mean square), which misses our bar of 0.6, though an absorption also has the attraction that these leave out. The error in a change was 1.2 eV, against 2.1 for predicting none. HSE06's thermodynamic levels in two silicate glasses failed against redox potentials in melts: under 80% of pairs were in order, and changes were worse than predicting none. A melt compensates each charge and these cells don't, and the errors follow the defect's charge, by about 1 eV for each unit.", "definitions": "A level is the Fermi level at which two relaxed charges are equal in energy, whatever barrier lies between them. A vertical level keeps the atoms of its first charge, and has no attraction between electron and hole. Each method's edges are its own highest filled and lowest empty levels of the same cell with nothing added. They can be tail states, and they and the film's own traps can lie on the miscoordinated atoms that a fast quench leaves. U is the level at which a charge gains an electron less that at which it loses one. It is given only at sites where every carrier is on or beside the defect, and the spin on the B changes in both steps with no bond between anions made or broken, so its mean needn't be the difference of the mean levels. A carrier counts as spread if under about half of it lies in a sphere of 15 atoms' volume. So small a cell can't hold a shallow, hydrogen-like state. A state with no unpaired electron is spin-restricted. Each method has its own state of each charge, which is the lowest that it found, except that one with a spread carrier has to be 0.7 eV lower to count, and one with a carrier trapped elsewhere 0.5 eV. Charges that weren't tried can be lower, as the film itself can trap further carriers. A bond is any contact within 0.45 Å of the covalent radii's sum that no third atom bridges at over 80°. Formation energies have the Fermi level at the method's own valence edge, and exchange atoms with α-rhombohedral B and fcc Al. They leave out what the glass itself gained, where undoing the defect shows a gain. If the B held all the change, its formal valence would be the charge plus 3. An atom's spin or share is that in its Voronoi cell.", "charges_tried": ["+1", "0", "−1"], "site": "1 of 6", "place_angstrom": [5.67, 1.06, 7.17], "bonds_of_the_Al_that_was_there_in_r2scan": "O at 1.74, O at 1.77, O at 1.79, O at 1.82, O at 2.09 Å", "the_host_cells_atoms_by_number_of_bonds_in_r2scan": {"Al": {"4": 7, "5": 19, "6": 2}, "Hf": {"5": 1, "6": 4, "7": 8, "8": 1}, "O": {"2": 2, "3": 48, "4": 20}}, "structure_before_relaxing_made_from_the_r2scan_host": {"lattice_angstrom": [[10.701, 0.429, -0.087], [0.432, 10.55, 0.058], [-0.091, 0.06, 11.03]], "positions_angstrom": {"Al1": [8.18, 1.33, 3.96], "Al2": [1.84, 8.14, 5.42], "Al3": [6.03, 7.65, 1.26], "Al4": [7.5, 6.1, 3.25], "Al5": [4.05, 1.26, 1.24], "Al6": [1.04, 1.0, 4.58], "Al7": [5.02, 3.07, 10.17], "Al8": [3.54, 5.79, 11.49], "Al9": [9.41, 4.62, 0.32], "Al10": [4.93, 4.91, 3.36], "Al11": [7.87, 7.43, 9.69], "Al12": [9.04, 1.75, 6.68], "Al13": [6.92, 3.25, 7.72], "Al14": [5.75, 8.58, 8.24], "Al15": [3.57, 0.97, 8.9], "Al16": [7.53, 7.32, 6.59], "Al17": [1.52, 2.68, 6.97], "Al18": [4.56, 9.72, 5.93], "Al19": [3.55, 9.8, 3.42], "Al20": [8.38, 9.15, 2.15], "Al21": [6.75, 5.09, 10.49], "Al22": [5.56, 7.41, 4.66], "Al23": [1.27, 4.99, 5.55], "Al24": [7.17, 3.0, 2.05], "Al25": [10.53, 2.21, 2.16], "Al26": [9.54, 9.46, 4.95], "Al27": [5.02, 1.67, 4.08], "Hf28": [1.59, 10.29, 7.63], "Hf29": [3.28, 8.94, -0.15], "Hf30": [6.68, 10.73, 10.71], "Hf31": [8.6, 4.65, 5.59], "Hf32": [10.26, 10.85, 10.45], "Hf33": [10.01, 4.77, 8.39], "Hf34": [0.98, 8.99, 2.26], "Hf35": [10.34, 6.63, 2.71], "Hf36": [1.98, 3.88, 2.41], "Hf37": [4.54, 4.37, 6.23], "Hf38": [2.85, 7.07, 8.22], "Hf39": [10.35, 7.93, 7.48], "Hf40": [1.39, 2.87, 10.62], "Hf41": [0.49, 6.99, 10.68], "O42": [7.77, 4.12, 0.75], "O43": [2.21, -0.12, 9.38], "O44": [5.91, 6.91, 2.87], "O45": [2.28, 8.47, 3.8], "O46": [3.92, 5.57, 7.66], "O47": [8.78, 2.19, 2.43], "O48": [4.36, 7.45, 0.81], "O49": [1.09, 3.23, 8.57], "O50": [11.25, 6.41, 8.71], "O51": [6.91, 9.18, 9.52], "O52": [6.84, 9.27, 1.28], "O53": [7.34, 1.5, 7.35], "O54": [7.25, 6.62, 4.98], "O55": [9.96, 6.26, 0.68], "O56": [0.4, 1.39, 6.24], "O57": [4.9, 4.82, 10.82], "O58": [1.22, 8.4, 8.51], "O59": [2.63, 2.28, 1.32], "O60": [0.47, 9.01, 6.15], "O61": [5.11, 2.75, 7.21], "O62": [5.61, 2.14, 0.77], "O63": [2.95, 10.68, 4.95], "O64": [8.56, 2.8, 5.08], "O65": [6.7, 4.52, 6.45], "O66": [4.15, 0.7, 2.89], "O67": [4.6, 5.9, 4.83], "O68": [1.1, 2.42, 3.57], "O69": [1.18, 7.02, 1.69], "O70": [2.02, 4.62, 0.33], "O71": [8.42, 10.05, 3.61], "O72": [3.07, 8.68, 6.64], "O73": [6.48, 3.74, 9.33], "O74": [4.26, 8.16, 9.1], "O75": [5.04, 10.22, 7.71], "O76": [9.79, 9.53, 1.17], "O77": [8.03, 0.95, 10.65], "O78": [5.19, 0.65, 5.5], "O79": [3.66, 5.06, 2.17], "O80": [6.91, 6.78, 0.01], "O81": [4.58, 10.53, 11.15], "O82": [8.78, 3.42, 7.53], "O83": [1.17, 5.21, 3.82], "O84": [10.11, 3.74, 10.13], "O85": [3.32, 2.5, 9.88], "O86": [9.06, 6.25, 7.04], "O87": [5.36, 1.34, 9.22], "O88": [10.69, 4.52, 6.23], "O89": [0.11, 0.19, 3.27], "O90": [10.96, 1.52, 0.46], "O91": [6.58, 1.87, 3.36], "O92": [1.4, 6.61, 6.29], "O93": [8.47, 5.59, 9.7], "O94": [8.94, 0.54, 5.42], "O95": [8.76, 8.59, 6.32], "O96": [2.52, 6.86, 10.29], "O97": [2.85, 9.69, 1.76], "O98": [2.57, 1.3, 7.43], "O99": [10.47, 8.35, 3.78], "O100": [6.9, 7.16, 8.23], "O101": [4.43, 3.36, 4.22], "O102": [6.62, 4.52, 2.99], "O103": [9.51, 8.24, 9.44], "O104": [2.5, 3.84, 6.05], "O105": [8.4, 7.4, 2.43], "O106": [5.84, 8.25, 6.37], "O107": [10.1, 0.73, 8.36], "O108": [1.08, 8.97, 11.05], "O109": [10.76, 3.94, 1.51], "O110": [9.09, 5.32, 3.73], "O111": [4.79, 8.92, 4.29], "B112": [5.67, 1.06, 7.17]}}, "gap_in_hse06_ev": 5.98, "gap_in_r2scan_ev": 4.72, "levels": [{"charges": "+1/0", "above_valence_edge_in_hse06_ev": 0.83, "below_conduction_edge_in_hse06_ev": 5.15, "above_valence_edge_in_r2scan_ev": 0.15, "notes_on_hse06": ["Here the spin changes on the atoms beside the B, and hardly on the B itself."]}, {"charges": "0/−1", "above_valence_edge_in_hse06_ev": 5.26, "below_conduction_edge_in_hse06_ev": 0.72, "above_valence_edge_in_r2scan_ev": 4.33, "notes_on_hse06": ["Here a carrier lies mainly on the film's atoms beyond the defect's first neighbours at charge −1, in a trap that the film has anyway or that the defect made."]}], "vertical_levels": [{"from_charge": "+1", "to_charge": "0", "above_valence_edge_in_hse06_ev": 2.69, "below_conduction_edge_in_hse06_ev": 3.29}], "states_in_hse06": [{"charge": "+1", "unpaired_electrons": 1, "carriers": "on or beside the defect", "lowest_of_the_charges_tried_at_fermi_levels": "below 0.83 eV", "formation_energy_in_r2scan_ev": 1.67, "correction_included_in_hse06_ev": 0.07, "bonds_of_the_added_B": "O at 1.43, O at 1.47, O at 1.48, O at 1.54 Å", "atoms_with_most_spin": [{"atom": "O53", "spin": 0.53, "from_the_added_atom_angstrom": 1.5, "bonds": "B at 1.47, Al at 1.82 Å"}, {"atom": "O87", "spin": 0.39, "from_the_added_atom_angstrom": 2.5, "bonds": "Al at 1.89, Al at 1.97, Hf at 2.05 Å"}], "unpaired_electrons_tried_in_either_method": [1], "starts": {"HSE06": 3, "r²SCAN": 10}, "largest_force_ev_per_angstrom": 0.038, "relaxed_positions_of_atoms_that_moved_over_0.15_angstrom": {"Al12": [9.3, 1.9, 6.37], "Al13": [6.81, 3.01, 7.77], "Al14": [5.84, 8.73, 8.21], "Al15": [3.64, 1.16, 8.65], "Hf31": [8.45, 4.63, 5.58], "Hf33": [9.89, 4.68, 8.41], "Hf37": [4.44, 4.24, 6.23], "Hf38": [3.01, 7.12, 8.2], "O43": [2.4, -0.09, 9.32], "O50": [11.09, 6.29, 8.74], "O53": [6.7, 1.21, 7.49], "O54": [7.14, 6.51, 5.06], "O61": [4.75, 2.4, 7.16], "O64": [8.74, 2.81, 4.92], "O65": [6.56, 4.15, 6.39], "O75": [5.06, 10.46, 7.59], "O82": [8.65, 3.14, 7.51], "O86": [8.95, 6.12, 7.01], "O87": [5.38, 1.4, 9.37], "O94": [8.66, 0.53, 5.58], "O98": [2.42, 1.31, 7.36], "O107": [10.24, 0.66, 8.51], "B112": [5.37, 1.09, 6.87]}}, {"charge": "0", "unpaired_electrons": 0, "lowest_of_the_charges_tried_at_fermi_levels": "above 0.83 eV and below 5.26 eV", "formation_energy_in_r2scan_ev": 1.82, "bonds_of_the_added_B": "O at 1.44, O at 1.46, O at 1.51, O at 1.58 Å", "other_minima": [{"uncorrected_energy_over_this_in_hse06_ev": 0.09, "unpaired_electrons": 0}], "unpaired_electrons_tried_in_either_method": [0], "starts": {"HSE06": 2, "r²SCAN": 10}, "largest_force_ev_per_angstrom": 0.05, "relaxed_positions_of_atoms_that_moved_over_0.15_angstrom": {"Al12": [8.88, 1.77, 6.52], "Al13": [6.76, 3.06, 7.77], "Al14": [5.9, 8.77, 8.22], "Al15": [3.73, 1.23, 8.62], "Al17": [1.37, 2.67, 6.91], "Hf38": [3.06, 7.16, 8.22], "O43": [2.45, -0.04, 9.31], "O49": [0.96, 3.13, 8.53], "O53": [7.0, 1.39, 7.13], "O61": [4.93, 2.42, 7.2], "O62": [5.58, 2.26, 0.9], "O65": [6.56, 4.3, 6.45], "O74": [4.41, 8.31, 9.07], "O75": [5.27, 10.5, 7.59], "O81": [4.66, 10.5, 11.36], "O82": [8.65, 3.25, 7.56], "O85": [3.3, 2.68, 9.71], "O87": [5.33, 1.42, 9.49], "O107": [10.2, 0.63, 8.53], "B112": [5.61, 1.13, 6.81]}}, {"charge": "−1", "unpaired_electrons": 1, "carriers": "some trapped elsewhere in the film", "lowest_of_the_charges_tried_at_fermi_levels": "above 5.26 eV", "formation_energy_in_r2scan_ev": 6.14, "correction_included_in_hse06_ev": 0.17, "bonds_of_the_added_B": "O at 1.44, O at 1.46, O at 1.51, O at 1.58 Å", "atoms_with_most_spin": [{"atom": "Hf36", "spin": 0.45, "from_the_added_atom_angstrom": 6.4, "bonds": "O at 2.09, O at 2.10, O at 2.12, O at 2.17, O at 2.18, O at 2.27 Å"}, {"atom": "Hf35", "spin": 0.22, "from_the_added_atom_angstrom": 8.0, "bonds": "O at 2.07, O at 2.10, O at 2.12, O at 2.12, O at 2.12, O at 2.19, O at 2.65 Å"}], "other_minima": [{"uncorrected_energy_over_this_in_hse06_ev": 0.28, "unpaired_electrons": 1}], "unpaired_electrons_tried_in_either_method": [1], "starts": {"HSE06": 3, "r²SCAN": 12}, "largest_force_ev_per_angstrom": 0.011, "relaxed_positions_of_atoms_that_moved_over_0.15_angstrom": {"Al12": [8.94, 1.75, 6.5], "Al13": [6.79, 3.04, 7.77], "Al14": [5.91, 8.78, 8.22], "Al15": [3.73, 1.22, 8.62], "Al17": [1.38, 2.65, 6.93], "Hf35": [10.43, 6.45, 2.66], "Hf38": [3.07, 7.17, 8.21], "O43": [2.46, -0.04, 9.31], "O49": [0.96, 3.1, 8.54], "O53": [7.01, 1.37, 7.13], "O61": [4.94, 2.41, 7.21], "O62": [5.57, 2.27, 0.91], "O65": [6.58, 4.29, 6.46], "O74": [4.42, 8.32, 9.06], "O75": [5.27, 10.5, 7.59], "O81": [4.66, 10.5, 11.39], "O82": [8.67, 3.22, 7.56], "O85": [3.31, 2.7, 9.68], "O87": [5.32, 1.4, 9.51], "O95": [8.87, 8.48, 6.27], "O107": [10.2, 0.62, 8.52], "O109": [10.57, 4.01, 1.65], "B112": [5.61, 1.12, 6.81]}}]}